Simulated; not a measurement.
{"formula": "Be2(BO3)(OH)·H2O", "space_group": "P1", "property": "one free layer's structure and bands, and the energy to peel it off the crystal", "method": {"name": "r²SCAN+rVV10, with HSE06 for the gap that is marked so", "program": "dft", "known_error": "In our tests its exfoliation energies lay within the wide scatter of measurements for three crystals and 35% under the one measurement for a fourth, the gaps of 11 monolayers were on average a fifth narrower than tunnelling spectra give on a substrate (which itself narrows them), and the ionisation energies of three dichalcogenides were within 0.15 eV of the usual values on a substrate, so that with the narrow gaps their affinities came out 0.4 to 0.6 eV too large, while wide-gap BN's ionisation energy was 1.5 eV too small. Those tests were all without HSE06."}, "notes": ["Energies are for each Å² that the layer has in the crystal.", "The layers touch through hydrogen atoms and may be held by hydrogen bonds, which hold none of the crystals in our tests.", "A layer's two faces differ, and the crystal's layers all point one way, so the free layer's energy includes that of the field across it, which the crystal lacks.", "Here k is in the reciprocal vectors of the layer's cell.", "The layer is polar, so its ionisation energies and affinities are for its lower face and then its upper one, by the heights in its structure.", "The layer's values leave out spin–orbit coupling.", "The shortest contact between the crystal's layers is H–O.", "The layer was relaxed with about 14 Å of vacuum between its images, keeping its symmetry, and wasn't tested for distortions or unstable vibrations. Its cell is converged to about 0.3% by its stress, with any steps made between relaxations in fixed cells.", "The space group and the ground state are the bulk crystal's, as are the sizes of the errors in the later notes, though their warnings about the method hold for the layer too.", "The remaining notes are on the crystal's structure and ground state.", "The gap in r²SCAN+rVV10 is typically 20 to 30% too narrow, by our tests."], "caution": "Some of these results are doubtful; see the notes after them.", "values": {"exfoliation_energy_meV_per_Å2": null, "exfoliation_energy_without_relaxing_the_layer_meV_per_Å2": 185.5, "layer_band_gap_eV": null, "layer_spacing_in_the_crystal_Å": 5.24, "shortest_contact_between_layers_Å": 1.57}, "structure": {"free_layer": {"layer_group_in_its_standard_setting": "p1", "cell": {"a": 4.372, "b": 4.28, "gamma": 121.11}, "columns": ["element", "x", "y", "height_Å"], "atoms": [["Be", 0.0026, 0.9022, -0.371], ["Be", 0.3576, 0.6123, 0.524], ["H", 0.7203, 0.6243, -2.327], ["H", 0.6144, 0.8883, -1.65], ["H", 0.6524, 0.9865, 2.327], ["B", 0.6566, 0.2074, 0.437], ["O", 0.8231, 0.8681, -1.976], ["O", 0.385, 0.9376, -0.522], ["O", 0.0023, 0.245, 0.259], ["O", 0.6879, 0.554, 0.427], ["O", 0.4763, 0.9581, 1.684]], "relaxed_in": "r²SCAN+rVV10"}, "bulk_crystal": {"cell": {"a": 4.413, "b": 4.427, "c": 5.241, "alpha": 91.36, "beta": 91.08, "gamma": 119.84}, "sites": [["Be", "1a", 0, 0, 0], ["Be", "1a", 0.3391, 0.678, 0.2064], ["H", "1a", 0.1253, 0.8639, 0.6099], ["H", "1a", 0.2359, 0.4684, 0.583], ["H", "1a", 0.7478, 0.8681, 0.6072], ["B", "1a", 0.6704, 0.3404, 0.0981], ["O", "1a", 0.3456, 0.6987, 0.5123], ["O", "1a", 0.3617, 0.0321, 0.1011], ["O", "1a", 0.6708, 0.6499, 0.101], ["O", "1a", 0.9797, 0.3398, 0.0917], ["O", "1a", 0.9941, 0.9798, 0.6845]], "relaxed_in": "r²SCAN+rVV10", "starting_structure": "a calculated one from the Open Quantum Materials Database"}}, "ground_state": {"method": "r²SCAN+rVV10", "program": "dft", "energy_above_hull_meV_per_atom": 0, "magnetic_order": "none"}, "notes_on_the_results": {"notes": ["As the free layer relaxes it breaks or forms bonds (H–O goes from 0.97 to 4.65 Å), so it's no longer the crystal's layer. So the relaxed layer's figures are unreliable, and none is given as a value. Its structure is given as its runs left it.", "The layer changes its shape when it's freed, with atoms moving by up to 3.1 Å.", "The layer's gap comes out indirect, with its valence top at k = (0, 0.5) and its conduction bottom at Γ, but by under 0.1 eV, too little for the method to settle.", "In HSE06, by the DFT code, at the same positions and without spin–orbit coupling or a dipole correction, the layer's gap is 6.00 eV, direct or nearly so. The crystal's gap in HSE06 is 7.48 eV.", "The lowest empty level lies so near the vacuum's that it may be a diffuse state, which spreads out from the layer's faces. Its depth, and so the gap and the affinity, can depend much on the functional."]}, "run_times": {"this_property": ["r²SCAN+rVV10 single point, 13 runs (11 atoms): from 6 s (150 k-points) to 12 s (36 k-points, cell with vacuum) on 4 vCPUs (AMD EPYC), summing to 2.2 min.", "r²SCAN+rVV10 relaxation in a fixed cell, 11 runs (11 atoms): from 5 s (25 k-points, cell with vacuum, 5 steps) to 15 s (25 k-points, cell with vacuum, 18 steps) on 16 vCPUs (AMD EPYC), summing to 98 s.", "r²SCAN+rVV10 single point with band energies, 2 runs (11 atoms, 36 k-points, cell with vacuum): 7 s (bands at 49 k-points) and 10 s (bands at 118 k-points) on 16 vCPUs (AMD EPYC).", "HSE06 single point with band energies, 2 runs (11 atoms): 11 s (75 k-points, bands at 4 k-points) and 18 s (25 k-points, bands at 5 k-points, cell with vacuum) on 16 vCPUs (AMD EPYC).", "Together these used 47 vCPU-minutes."]}}